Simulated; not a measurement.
{"film": "amorphous In–Zn oxide (In:Zn = 1:3)", "defect": "one H in an oxygen vacancy", "series": "Single H atoms in oxygen vacancies in amorphous In–Zn oxide (In:Zn = 1:3), from site to site", "method": "Plane-wave PAW DFT in our DFT code, at the one k-point (¼, ¼, ¼) and at the film's own fixed lattice. r²SCAN found the structures, with the middle of a smooth cutoff at 330 eV in the searches and then at 540 eV. HSE06, DD-PBE0 and HISS are single points at those structures, at 510 eV. DD-PBE0 has 1/ε∞ = 0.252 of exact exchange, by the film's calculated ε∞, and HISS is a double range-separated hybrid. An even number of electrons was relaxed without spin, and then tested for a lower magnetic state in r²SCAN, but in the hybrids only at saddles with a narrow gap. \"HSE06, relaxed\" is no single point, but has each structure converged again in HSE06. At each charge DFT relaxed starting structures about the site, and for a full shell that stayed there a learned potential proposed more. The lowest form at the site was taken, which needn't be the lowest in the cell. Where hops were searched, it then settled, step by step, into any lower minimum that it reaches with its electrons kept, either over less than 0.2 eV or, if that minimum is no hop away, by a way no higher than its lowest hop. Values are for the settled form unless they say otherwise. Only forms with the H on metal were searched, and a hydroxyl beside trapped electrons may lie lower. Further electrons count as the defect's if a metal within 4.2 Å of the H has a good share of them, so their trap may be a new bond beside it. Some starts at −1 moved metals or an O by 1 to 3 Å to make room for one, and how fast such a form arises is unknown. The learned potential followed up only the first round of those starts, and only where that gave a new or lower form. A formation energy has the Fermi level at the conduction edge, counts O from ½O₂ and H from ½H₂ at rest, and has Kumagai and Oba's correction for a charge's images. A level (q/q′) is the Fermi level at which those charges tie. Levels are counted from the same method's conduction edge in the perfect cell, with its atoms at rest, so a negative one is in the gap and a positive one in the band. That edge is at Γ, from a 2×2×2 mesh. Electrons that spread over more than a quarter of the atoms are the band's, and give no value. Atoms' shares and charges, lengths and harmonic wavenumbers are r²SCAN's. A free energy adds the ideal gas and three modes for each atom that comes or goes, and no other change in the film's vibrations or edges. To see whether the glass itself had relaxed, each full shell's form was undone, with any missing O put back in the best of up to 25 holes. A form one hop away wasn't, and may include such a gain. It's the end of one of the lowest few hops, and others may end lower. In, Ga and Zn count as bonded to O within 2.65, 2.35 and 2.5 Å, and to H within 2.45, 2.2 and 2.25. A bond to O is broken or made if it passes that by 0.15 Å on both sides. Coordinates are in Å from the O, the vacant site, the H or the middle of two H.", "film's_making": "The film is modelled by 7 cubic, periodic and stoichiometric cells of 153 atoms, with no surface and no hydrogen of their own. A learned potential cooled each from a melt, at 30 K/ps from 1,900 to 700 K, at no pressure. Most compositions were cooled more slowly, but those like this one then tend to crystallise. 3 more of this film's cells were dropped for beginning to crystallise. r²SCAN relaxed the cells to zero pressure, though a cube keeps a shear stress of about 1 GPa, and aged them: it put a vacancy (neutral, and +2) or a proton at each O, or a hydride beside each metal atom, relaxed, undid that and relaxed again, and kept any form that was over 0.04 eV lower with no O–O or metal–metal bond. A wider search can still find lower ones. A sputtered or ALD film isn't made so, and its structure may differ.", "known_errors": "At 34 sites r²SCAN's search was repeated with twice the effort and another seed. Of their 60 forms, 49 kept their energy within 0.05 eV. Seven came out lower, by up to 0.4 eV (about 30% of r²SCAN's gap), and four higher, by up to 0.75. Forms in five compositions were relaxed again in cells eight times as large, in r²SCAN at the lower cutoff and with no new search. Some bare vacancies then gave their electrons to the band, and fell by 0.4 to 1.5 eV (30% of r²SCAN's gap or more), so the small cell can hold forms that a film wouldn't. They were all three neutral ones whose filled level lay within 0.3 eV of the conduction edge, three of 13 from there to 0.7, and seven of nine at +1 within 0.6, but none of 13 deeper forms. With electrons kept at the defect, 39 levels moved by 0.05 eV (root mean square; 4% of that gap), and 81 formation energies by 0.06, but 20 others, in which more than five atoms move over 0.5 Å, by 0.18 (15%). At the same structures, 16 r²SCAN levels differed in VASP by 0.04 eV, and 40 formation energies by 0.07 (root mean squares; 3 and 5% of the gap). From each method's conduction edge, 29 levels lay on average 0.57 eV higher in r²SCAN than in the RPA with G₀W₀'s edge, and 0.40 higher in HSE06 (19 and 14% of G₀W₀'s gap). DD-PBE0's and HISS's differed from the RPA's by 2 and 5% of it (root mean squares), though their gaps are 17% wider. Those tests were made before starts that rearrange the film were added at −1. With about twice the starts, that form's energy then stayed within 0.05 eV at 11 of 16 sites, fell at two, by up to 0.7 eV (about half of r²SCAN's gap), and rose at three, by up to 0.5. In cells eight times as large, 20 forms with two electrons trapped beside one H were relaxed again too. Five of the nine whose filled level lay over r²SCAN's conduction edge or within 0.3 eV of it gave them to the band, but none of 11 deeper ones. With their electrons kept, their levels moved by 0.05 eV (root mean square; 3% of r²SCAN's gap). ", "lab_check": "We found no measured thermodynamic level or formation energy of this defect in an amorphous film, so those and their trends with composition are unchecked. In crystalline ZnO, r²SCAN makes H on an O site a shallow donor, as is observed. Five of hydrogen's harmonic wavenumbers in crystalline ZnO and In₂O₃ were 5.3% from measured ones in r²SCAN (root mean square, with the stretches' anharmonicity taken out), which just misses our bar of 5%. This defect's two were 8% low and 5% high. HSE06's gap of amorphous InGaZnO₄ is 21% under measured ones, and DD-PBE0's and HISS's are 8 to 9% over.", "cell": {"atoms": "In18 Zn54 O81", "side_Å": 12.46, "film's_density_g/cm³": 6.03}, "site": "cell 6, site 74 (In2Zn2), an O that was chosen at random, apart from its cell's others", "that_O_in_the_perfect_film": {"its_metals_(and_how_many_O_each_has)": "Zn at 1.98 Å (4 O), Zn at 2.04 Å (4 O), In at 2.20 Å (6 O), In at 2.24 Å (5 O)", "Bader_charge_e": -1.29, "electron's_potential_energy_over_the_mean_at_O_eV": -0.16, "atoms_within_3.5_Å_xyz": "O 0.00 0.00 0.00; Zn -0.16 1.10 1.65; Zn 1.76 0.58 -0.86; In 0.59 -2.11 0.16; In -2.20 -0.37 0.22; O 2.59 -0.84 0.30; O -2.10 1.06 1.76; O -2.29 -0.10 -1.89; O -1.69 -2.37 0.64; O 0.50 -2.48 -1.90; Zn 2.20 -0.57 2.20; O 0.84 -2.05 2.28; Zn -1.07 -1.47 -2.65; O 0.57 2.89 1.54; O 0.88 0.57 3.25"}, "cell's_gap_eV": {"r²SCAN": 0.94, "HSE06": 2.08, "DD-PBE0": 2.78, "HISS": 2.96, "HSE06, relaxed": 2.11}, "calculated_static_permittivity_in_the_correction": 13.3, "charges": [{"charge": "+1", "starting_structures": "28", "hydrogen_is": "H on metal", "hydrogen": [{"nearest_O_Å": 2.623, "its_metals": "Zn at 1.70 Å (3 O), Zn at 1.84 Å (3 O)", "Bader_charge_e": -0.46}], "from_the_chosen_site_Å": 0.51, "film's_change": {"furthest_move": "O by 0.24 Å"}, "atoms_within_3.5_Å_xyz": "H 0.00 0.00 0.00; Zn -0.31 0.69 1.53; Zn 1.64 0.19 -0.81; O 2.25 -1.31 0.33; In -2.57 -0.87 0.41; In 0.44 -2.73 0.20; O -2.23 0.62 1.78; O 0.39 2.48 1.62; O -2.44 -0.53 -1.68; Zn 1.94 -1.03 2.26; O 2.60 1.89 -0.58; O 0.59 0.09 3.23; O -1.75 -2.75 0.54; O 1.91 0.41 -2.71; O 0.34 -2.89 -1.85; Zn -1.29 -1.93 -2.56; O 0.60 -2.54 2.31", "H's_wavenumbers_cm⁻¹": [1264, 854, 578], "formation_energy_eV": {"r²SCAN": 3.21, "HSE06": 3.24, "DD-PBE0": 3.56, "HISS": 3.82, "HSE06, relaxed": 3.25}, "of_which_the_images'_correction_in_r²SCAN_eV": 0.12, "to_add_for_a_free_energy_eV": {"for its H, against 0.05 bar of H₂": {"100 °C": 0.28, "250 °C": 0.4}, "note": "Those two gases can't be in equilibrium together. In H₂, water sets a far lower potential for O, which wasn't calculated."}}, {"charge": "0", "starting_structures": "6, of which 4 gave electrons to the conduction band", "hydrogen_is": "H on metal", "hydrogen": [{"nearest_O_Å": 2.725, "its_metals": "Zn at 1.65 Å (3 O)", "Bader_charge_e": -0.44}], "trapped_electrons": {"of_the_highest_filled_level": "In with 3 O has 24% (and gains 0.60 e), Zn with 3 O has 11% (and gains 0.16 e)", "closest_of_those_metals": "In–Zn at 2.78 Å, against 2.89 in the perfect film"}, "from_the_chosen_site_Å": 0.67, "film's_change": {"furthest_move": "Zn by 1.85 Å", "move_over_0.5_Å": "3 Zn and 6 O", "bonds_broken": "1 In–O and 2 Zn–O", "bonds_made": "1 In–O and 5 Zn–O"}, "trapped_electrons'_Kohn–Sham_level_eV": {"r²SCAN": -0.6, "HSE06": -1.35, "DD-PBE0": -2.04, "HISS": -2.02, "HSE06, relaxed": -1.25}, "formation_energy_eV": {"r²SCAN": 5.41, "HSE06": 5.39, "DD-PBE0": 5.4, "HISS": 5.72, "HSE06, relaxed": 5.38}}, {"charge": "−1", "starting_structures": "79, of which 57 gave electrons to the conduction band, 1 trapped their charge elsewhere in the film and 4 went to another place or bonding", "hydrogen_is": "H on metal", "hydrogen": [{"nearest_O_Å": 2.687, "its_metals": "Zn at 1.58 Å (3 O)", "Bader_charge_e": -0.45}], "trapped_electrons": {"of_the_highest_filled_level": "In with 3 O has 21% (and gains 0.82 e), Zn with 3 O has 15% (and gains 0.34 e)", "closest_of_those_metals": "In–Zn at 2.53 Å, against 2.89 in the perfect film"}, "from_the_chosen_site_Å": 1.02, "film's_change": {"furthest_move": "Zn by 1.81 Å", "move_over_0.5_Å": "3 Zn and 6 O", "bonds_broken": "1 In–O and 2 Zn–O", "bonds_made": "1 In–O and 5 Zn–O"}, "atoms_within_3.5_Å_xyz": "H 0.00 0.00 0.00; Zn 1.56 0.14 -0.19; O -2.38 -0.73 -1.01; In -2.27 -0.94 1.16; Zn -2.05 1.05 -1.59; O 2.26 -1.42 1.01; O 2.14 0.28 -2.07; In 0.58 -2.86 0.77; Zn -1.22 -2.13 -1.80; O 2.71 1.73 0.14; Zn 0.64 0.26 -3.30; O -0.62 1.61 -2.90; O -1.53 -2.90 0.82; O 0.47 -3.16 -1.31", "H's_wavenumbers_cm⁻¹": [1695, 479, 352], "trapped_electrons'_Kohn–Sham_level_eV": {"r²SCAN": -0.28, "HSE06": -0.96, "DD-PBE0": -1.65, "HISS": -1.52, "HSE06, relaxed": -1.06}, "formation_energy_eV": {"r²SCAN": 5.3, "HSE06": 4.94, "DD-PBE0": 4.63, "HISS": 4.89, "HSE06, relaxed": 4.89}, "of_which_the_images'_correction_in_r²SCAN_eV": 0.09, "to_add_for_a_free_energy_eV": {"note": "Those two gases can't be in equilibrium together. In H₂, water sets a far lower potential for O, which wasn't calculated."}}], "level_(+1/−1)_from_the_conduction_edge_eV": {"r²SCAN": 1.04, "HSE06": 0.85, "DD-PBE0": 0.54, "HISS": 0.53, "HSE06, relaxed": 0.82}, "stable_charge_at_the_conduction_edge,_before_any_hop": {"r²SCAN": "+1", "HSE06": "+1", "DD-PBE0": "+1", "HISS": "+1", "HSE06, relaxed": "+1"}, "those_methods_agree_on_it": true, "formation_energy_of_this_site's_vacancy_with_no_H,_before_any_settling_elsewhere,_by_charge_eV": {"+2": {"r²SCAN": 3.24, "HSE06": 3.5, "DD-PBE0": 4.14, "HISS": 4.51, "HSE06, relaxed": 3.54}, "0": {"r²SCAN": 3.98, "HSE06": 3.8, "DD-PBE0": 3.83, "HISS": 4.28, "HSE06, relaxed": 3.8}}, "energy_of_filling_it_from_H₂,_for_each_H,_with_electrons_at_the_conduction_edge_eV": {"from charge 0 to +1": {"r²SCAN": -0.77, "HSE06": -0.56, "DD-PBE0": -0.27, "HISS": -0.46, "HSE06, relaxed": -0.55}, "from charge +2 to +1": {"r²SCAN": -0.03, "HSE06": -0.27, "DD-PBE0": -0.58, "HISS": -0.69, "HSE06, relaxed": -0.29}}, "notes": ["At charge 0, in r²SCAN, the highest filled level lies over the conduction edge or within 0.6 eV of it, so in a larger cell the band may take its electrons.", "At charge 0, the program warns of unconfirmed_state in r²SCAN, HSE06, DD-PBE0 and relaxed HSE06.", "At charge −1, in r²SCAN, the highest filled level lies over the conduction edge or within 0.3 eV of it, so in a larger cell the band may take its electrons."], "note_on_the_runs": "A run of rough relaxations has up to four, with the time of all and the steps of the longest.", "run_times": ["rough r²SCAN relaxations of a search, in our DFT code, 15 runs (153 atoms): 47 to 337 s each on 8 vCPUs (AMD EPYC, Intel Xeon).", "relaxations with a learned potential, and not DFT, 2 runs (153 atoms): 4 to 6 s each on one shared H100.", "rough r²SCAN relaxations of a search, in our DFT code, 29 runs (153 atoms): 122 to 2,395 s each on 4 vCPUs (AMD EPYC, Intel Xeon).", "r²SCAN relaxation and single point, in our DFT code, 4 runs (153 atoms): 204 to 1,797 s each on 8 vCPUs (AMD EPYC, Intel Xeon).", "single points in HSE06, DD-PBE0, HISS, with the search for lower states, in our DFT code, 2 runs (153 atoms): 33 to 36 s each on one H200.", "HSE06 relaxation and single point, in our DFT code, 2 runs (153 atoms): 17 to 29 s each on one H200.", "r²SCAN force constants by finite differences, in our DFT code, 3 runs (153 atoms): 238 to 329 s each on 8 vCPUs (AMD EPYC, Intel Xeon).", "single points in HSE06, DD-PBE0, HISS, with the search for lower states, in our DFT code, 2 runs (153 atoms): 80 to 147 s each on one H100.", "HSE06 relaxation and single point, in our DFT code, 2 runs (153 atoms): 28 to 73 s each on one H100.", "the molecule O₂ in each method, in our DFT code (2 atoms): 72 s on one H200.", "the molecule H₂ in each method, in our DFT code (2 atoms): 55 s on one H200.", "single points in r²SCAN, HSE06, DD-PBE0, HISS, with the search for lower states, in our DFT code (153 atoms): 91 s on one H200.", "single points in HSE06, with the search for lower states, in our DFT code (153 atoms): 29 s on one H200."]}